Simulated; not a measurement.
{"formula": "C14H20N2O2S", "space_group": "P-1", "property": "relaxed structure and formation energy", "method": {"name": "r²SCAN+rVV10", "program": "dft", "known_error": "On molecular and organic crystals with hydrogen in our tests, none with a Hubbard U, it put 14 formation energies 0.1 eV per atom below their measured enthalpies, and made volumes 5% too small, on average. Its competing phases and elements may have used any of our builds. Put on one zero, their energies agreed within 0.13 meV per atom in nine of ten, but about one magnetic run in fifty ended in another state."}, "notes": ["The hull is built from a list of measured and predicted phases of these elements, in the same method. Most of those were relaxed by a learned potential and then loosely by DFT, which in a few left the potential's cell as it was.", "The formation energy leaves out zero-point energy, which matters with so much hydrogen.", "The cohesive energy is relative to free atoms, and not to free molecules.", "An organic compound can lie far above the hull and still keep, since its bonds change only over high barriers.", "The groups are judged by their atoms' distances, and leave out bonds to metals.", "A label such as C1 counts that element's sites, in the structure's order.", "The formation energy is relative to graphite, H₂ molecules, O₂ molecules, N₂ molecules and orthorhombic S₈.", "Our list of phases has no other structure of this formula, so none was compared.", "In a crystal of molecules, the gap in r²SCAN+rVV10 was typically 35 to 45% narrower than by G₀W₀ in our tests."], "structure": {"cell": {"a": 7.252, "b": 8.146, "c": 13.576, "alpha": 98.12, "beta": 96.54, "gamma": 114.66}, "sites": [["C", "2i", 0.035, 0.0737, 0.3493], ["C", "2i", 0.1364, 0.0564, 0.633], ["C", "2i", 0.1604, 0.2441, 0.6239], ["C", "2i", 0.217, 0.0111, 0.9432], ["C", "2i", 0.2342, 0.7216, 0.9756], ["C", "2i", 0.2425, 0.8933, 0.0137], ["C", "2i", 0.2525, 0.6086, 0.04], ["C", "2i", 0.2753, 0.9522, 0.1188], ["C", "2i", 0.2836, 0.3678, 0.8061], ["C", "2i", 0.2822, 0.6685, 0.1442], ["C", "2i", 0.2748, 0.6716, 0.5294], ["C", "2i", 0.2971, 0.8419, 0.1838], ["C", "2i", 0.3461, 0.5825, 0.6909], ["C", "2i", 0.3923, 0.6249, 0.5911], ["H", "2i", 0.0496, 0.2103, 0.3442], ["H", "2i", 0.0214, 0.2617, 0.6324], ["H", "2i", 0.073, 0.9341, 0.8876], ["H", "2i", 0.1676, 0.0481, 0.3391], ["H", "2i", 0.1326, 0.3658, 0.8072], ["H", "2i", 0.1339, 0.6731, 0.5484], ["H", "2i", 0.2027, 0.2754, 0.5518], ["H", "2i", 0.2061, 0.6741, 0.8941], ["H", "2i", 0.1985, 0.5798, 0.7022], ["H", "2i", 0.2163, 0.1357, 0.9847], ["H", "2i", 0.237, 0.4717, 0.0105], ["H", "2i", 0.2683, 0.0293, 0.623], ["H", "2i", 0.2794, 0.2368, 0.8166], ["H", "2i", 0.2798, 0.0846, 0.1488], ["H", "2i", 0.315, 0.7056, 0.458], ["H", "2i", 0.3232, 0.8878, 0.2653], ["H", "2i", 0.3439, 0.0517, 0.9014], ["H", "2i", 0.4022, 0.4817, 0.8631], ["H", "2i", 0.4692, 0.6804, 0.7529], ["H", "2i", 0.4684, 0.3787, 0.4288], ["O", "2i", 0.1126, 0.5113, 0.2816], ["O", "2i", 0.2561, 0.3501, 0.1667], ["N", "2i", 0.3344, 0.3953, 0.7042], ["N", "2i", 0.4804, 0.6207, 0.3162], ["S", "2i", 0.2801, 0.5211, 0.2293]], "relaxed_in": "r²SCAN+rVV10", "before_relaxation": {"source": "a measured one from the Crystallography Open Database", "space_group": "P-1", "cell": {"a": 7.308, "b": 8.147, "c": 14.012, "alpha": 98.75, "beta": 96.77, "gamma": 112.87}, "sites": [["C", "2i", 0.0262, 0.0752, 0.3511], ["C", "2i", 0.1411, 0.0494, 0.6347], ["C", "2i", 0.1661, 0.2364, 0.6259], ["C", "2i", 0.2171, 0.0054, 0.9431], ["C", "2i", 0.2302, 0.7179, 0.9802], ["C", "2i", 0.2432, 0.8916, 0.0142], ["C", "2i", 0.2503, 0.6097, 0.0449], ["C", "2i", 0.2797, 0.9572, 0.1153], ["C", "2i", 0.2825, 0.3575, 0.8036], ["C", "2i", 0.2836, 0.6762, 0.1452], ["C", "2i", 0.2856, 0.6559, 0.5338], ["C", "2i", 0.3014, 0.8513, 0.1806], ["C", "2i", 0.3418, 0.5697, 0.6922], ["C", "2i", 0.3956, 0.6122, 0.597], ["H", "2i", 0.0331, 0.1924, 0.3461], ["H", "2i", 0.0369, 0.2474, 0.6303], ["H", "2i", 0.0891, 0.936, 0.896], ["H", "2i", 0.1405, 0.0484, 0.3459], ["H", "2i", 0.1488, 0.3569, 0.8059], ["H", "2i", 0.1638, 0.6618, 0.5476], ["H", "2i", 0.197, 0.2552, 0.5605], ["H", "2i", 0.207, 0.6718, 0.9113], ["H", "2i", 0.2083, 0.5716, 0.6962], ["H", "2i", 0.2154, 0.1174, 0.9794], ["H", "2i", 0.2412, 0.4909, 0.0204], ["H", "2i", 0.2528, 0.0186, 0.6298], ["H", "2i", 0.2811, 0.2408, 0.8141], ["H", "2i", 0.2899, 0.0763, 0.1399], ["H", "2i", 0.3273, 0.6818, 0.474], ["H", "2i", 0.3283, 0.8986, 0.2495], ["H", "2i", 0.3297, 0.0368, 0.9077], ["H", "2i", 0.3843, 0.4571, 0.8552], ["H", "2i", 0.4431, 0.6657, 0.7469], ["H", "2i", 0.4834, 0.3926, 0.4187], ["O", "2i", 0.1226, 0.5317, 0.2805], ["O", "2i", 0.2665, 0.3652, 0.1726], ["N", "2i", 0.3333, 0.3842, 0.7051], ["N", "2i", 0.4829, 0.6374, 0.3142], ["S", "2i", 0.2861, 0.5359, 0.2305]]}}, "values": {"formation_energy_eV_per_atom": -0.083, "energy_above_hull_meV_per_atom": 253, "cohesive_energy_eV_per_atom": 4.52, "band_gap_eV": 3.88, "gap_is_direct": false, "least_direct_gap_eV": 3.93, "density_g_per_cm3": 1.31, "volume_Å3_per_atom": 9.08, "magnetic_order": "none", "covalent_groups_of_non_metals_per_formula_unit": {"C14H20N2O2S": 1}, "dimensions_of_bonding": 0, "is_polar": false, "nearest_neighbours_Å": {"C–H": 1.08, "C–C": 1.33, "O–S": 1.45, "N–N": 1.46}, "neighbours": {"C1 and C11": "2 H at 1.08 to 1.09 Å (117 to 118° apart) and 1 C at 1.33 Å", "C2": "1 H at 1.09 Å and 2 C at 1.33 and 1.49 Å (C–C–C 123°)", "C3 and C13": "2 H at 1.09 Å (110° apart), 1 C at 1.49 Å and 1 N at 1.52 to 1.53 Å (C–C–N 112 to 113°)", "C4": "3 H at 1.09 Å and 1 C at 1.50 Å", "C5, C7, C8, C12 and C14": "1 H at 1.08 to 1.09 Å and 2 C at 1.33 to 1.49 Å (C–C–C 119 to 123°)", "C6": "3 C (2 at 1.40 and 1 at 1.50 Å)", "C9": "3 H (1 at 1.08 and 2 at 1.09 Å) and 1 N at 1.49 Å", "C10": "2 C at 1.39 Å (120° apart) and 1 S at 1.78 Å", "H1, H2, H3, H4, H5, H6, H7, H8, H9, H10, H11, H12, H13, H14, H15, H16, H17, H18, H19 and H20": "1 C at 1.08 to 1.09 Å", "O1 and O2": "1 S at 1.45 to 1.46 Å", "N1": "1 N at 1.46 Å and 3 C (1 at 1.49, 1 at 1.52 and 1 at 1.53 Å)", "N2": "1 N at 1.46 Å and 1 S at 1.59 Å (N–N–S 117°)", "S": "2 O at 1.45 and 1.46 Å, 1 N at 1.59 Å and 1 C at 1.78 Å"}, "lowest_mixture_of_other_formulas": [{"formula": "C", "share_of_atoms": 0.308}, {"formula": "(NH4)2S", "space_group": "Fm-3m", "share_of_atoms": 0.282, "formation_energy_eV_per_atom": -0.377, "structure_is_from": "OQMD"}, {"formula": "CH4", "space_group": "I-43m", "share_of_atoms": 0.256, "formation_energy_eV_per_atom": -0.258, "structure_is_from": "the Materials Project"}, {"formula": "H2O", "space_group": "R-3", "share_of_atoms": 0.154, "formation_energy_eV_per_atom": -1.067, "structure_is_from": "the Materials Project"}], "energy_above_that_mixture_meV_per_atom": 253}, "measured": ["Measured at 173 K: a = 7.308 Å, b = 8.147 Å, c = 14.012 Å, α = 98.75°, β = 96.77° and γ = 112.87° (Maestre et al., Journal of the American Chemical Society, 2017; COD 4125771). The relaxed volume is 5.0% smaller. In the measured cell, the relaxed fractional coordinates put every atom but H within 0.19 Å of its measured place, and every H within 0.35 Å. A measured place of H is often rough, above all where it was found with X-rays, which hardly see H and put it too near the atom that it is bonded to."], "notes_on_the_results": {"notes": ["DFT reaches this structure both by itself and after a learned potential has taken the relaxation's first steps. No distortion of lower symmetry was looked for, except any that an order of spins or orbitals brings, so the crystal may be unstable against one.", "The strongest bonds, judged by their lengths, form separate C₁₄H₂₀O₂N₂S groups, and the shortest contact between those is H–O at 2.11 Å. Between atoms other than H it is C–O at 3.17 Å.", "No moments survive from a start with parallel spins.", "The band gap is indirect, from the zone-boundary point k = (0.5, 0, 0) to a point near k = (0.14, 0.01, −0.41). The least direct gap lies at a point near k = (0.28, 0, 0). Here k is in the reciprocal axes of the conventional cell."]}, "run_times": {"relaxation_and_ground_state": ["The learned potential PET-MAD, first guess at the structure, which DFT may not use (78 atoms): 58 s on 4 vCPUs (AMD EPYC).", "r²SCAN+rVV10 single point, 2 runs (78 atoms, 18 k-points, spin-polarised): 10 s each on 16 vCPUs (AMD EPYC).", "r²SCAN+rVV10 relaxation, 4 runs (78 atoms): from 25 s (18 k-points, 12 steps) to 75 s (18 k-points, 15 steps) on 16 vCPUs, summing to 3.4 min.", "r²SCAN+rVV10 single point with band energies, 2 runs (78 atoms, 18 k-points): 11 s (bands at 37 k-points) and 22 s (bands at 96 k-points) on 16 vCPUs (AMD EPYC).", "Together these used 72 vCPU-minutes."]}}